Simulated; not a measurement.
{"formula": "Hf6NiGa2", "space_group": "P-62m", "property": "phonon-limited electrical resistivity", "method": {"name": "An attempt at harmonic phonons and their coupling to the electrons by linear response in r²SCAN, without spin–orbit coupling", "program": "dft", "known_error": "In our tests, several metals that have been made had an imaginary phonon in PBEsol, and of the 48 that didn't, three had one in r²SCAN."}, "values": {"resistivity_300K_microohm_cm": null}, "structure": {"cell": {"a": 7.72, "c": 3.343}, "sites": [["Hf", "3f", 0.4018, 0, 0], ["Hf", "3g", 0.7475, 0, 0.5], ["Ni", "1a", 0, 0, 0], ["Ga", "2d", "1/3", "2/3", 0.5]], "relaxed_in": "r²SCAN", "starting_structure": "a calculated one from the Open Quantum Materials Database"}, "ground_state": {"method": "r²SCAN", "program": "dft", "energy_above_hull_meV_per_atom": 0, "magnetic_order": "none"}, "notes_on_the_results": {"notes": ["No value is given. In r²SCAN it has an imaginary harmonic phonon, of 2.5i meV at q = (0, 0, 0.5) in the reciprocal axes of the cell that is given. The crystal may distort, or be held by its atoms' own motion, or the functional may be wrong. A mode this small can also come from too few k-points. Over the two modes of that frequency, Hf has 90% of the atoms' mean square displacement. That displacement is 90% along c. Of the mean square motion between Hf and its nearest neighbours (Ga, Hf and Ni), 13% is along the bonds and the rest across them."]}, "run_times": {"this_property": ["r²SCAN single point, 2 runs (9 atoms): 12 s (63 k-points) and 40 s (735 k-points) on 4 vCPUs (AMD EPYC).", "r²SCAN relaxation (9 atoms, 275 k-points, 4 steps): 32 s on 4 vCPUs (AMD EPYC).", "r²SCAN relaxation (9 atoms, 735 k-points, 3 steps): 18 s on 16 vCPUs (AMD EPYC).", "r²SCAN DFPT electron–phonon coupling with its ground state, Boltzmann resistivity and Eliashberg equations, stopped early after an imaginary phonon (9 atoms, 128 k-points, 16-point q-mesh): 3.0 min on 60 vCPUs (Intel Xeon).", "Together these used 3.2 vCPU-hours."]}}